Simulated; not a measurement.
{"formula": "MgZr6In", "space_group": "Pm-3", "property": "optical response and colour of a metal", "method": {"name": "r²SCAN", "program": "dft", "known_error": "In our tests on 21 metals, its reflectance near 633 nm missed the measured one by 4 percentage points in the median, but by 19 to 28 in copper, TiN and AuAl₂, and in an earlier test by 38 in VN."}, "notes": ["The spectrum is that of independent particles, without local fields or spin–orbit coupling. The free electrons' damping isn't calculated, but taken as 0.1 eV. The transitions between bands are smeared by 0.1 eV, and their lifetimes, which would smooth peaks and dips, are left out.", "A reflectance is a flat surface's at normal incidence, and the colour is that of its mirror reflection in daylight. They and ε are means over polarisations. The film is free-standing and has that mean ε, and the sunlight is AM1.5G. The sphere is far smaller than the wavelength, and a value for a range is a mean over photon energy.", "The lowest plasmon is taken as the first energy at which ε₁ rises through zero with an ε₂ under 2, or under 5 if that zero is sharp. The strongest peak of energy loss can lie far higher. Over 8 eV ε₁ often grazes zero, so the plasmon can be many eV wide, and another zero could have counted. Its energy hasn't been tested against measurement."], "caution": "The crystal's structure or ground state is in some doubt; see the notes after the results.", "structure": {"cell": {"a": 5.653}, "sites": [["Mg", "1a", 0, 0, 0], ["Zr", "6f", 0.2502, 0, 0.5], ["In", "1b", 0.5, 0.5, 0.5]], "relaxed_in": "r²SCAN", "starting_structure": "a calculated one from the Alexandria database"}, "values": {"unscreened_plasma_energy_of_free_electrons_eV": 2.78, "lowest_plasmon_eV": 15.4, "interband_onset_eV": null, "reflectance_percent": {"450 nm": 63, "550 nm": 63, "633 nm": 65, "650 nm": 66}, "permittivity_at_633_nm": {"ε1": -9.9, "ε2": 21}, "interband_ε2": {"0.5 eV": 136, "0.75 eV": 68, "1 eV": 59, "1.25 eV": 43, "1.5 eV": 27, "2 eV": 20, "3 eV": 8.8, "5 eV": 6.6}, "plasmonic_quality_−ε1/ε2_at_633_nm": 0.47, "colour_CIELAB": {"L*": 84, "a*": 0, "b*": 0, "C*": 0}, "sunlight_absorbed_by_an_opaque_piece_percent": 33, "daylight_through_a_10_nm_film_percent": 21, "absorption_of_a_small_sphere_in_water_um2_per_um3": {"400 to 700 nm": 17, "700 to 1350 nm": 3.9}, "mean_interband_ε2_from_800_to_2500_nm": 60}, "ground_state": {"method": "r²SCAN", "program": "dft", "energy_above_hull_meV_per_atom": 60, "magnetic_order": "none"}, "notes_on_the_results": {"notes": ["The mean ε₁ first rises through zero at 0.30 eV, but with an ε₂ of 162 that is too damped to count as a plasmon. The lowest zero that is sharp, or has little loss, is the plasmon at 15.40 eV.", "The mean ε₂ of the transitions between bands is already over 1 at 0.3 eV, the lowest energy that is looked at, so no onset is given. A clear window, in which it stays under 1 just above the plasmon, is looked for only where the plasmon lies under 5 eV.", "The absorption of a small sphere of it in water has no strong, clear peak between 0.5 and 5 eV, but rises to 70 μm² per μm³ by 5 eV. The sphere's plasmon needs ε₁ near −3.5 and a small ε₂.", "The remaining notes are on the crystal's structure and ground state.", "Another structure of this formula, one from Alexandria in space group P4/mmm, lies 36 meV per atom below the crystal."]}, "run_times": {"this_property": ["r²SCAN single point with independent-particle optics (8 atoms, 432 k-points, 131 bands, k·p interpolation between the k-points): 68 s on 4 vCPUs (Intel Xeon)."]}}